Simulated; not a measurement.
{"formula": "ScZrCS", "space_group": "P-6m2", "property": "plasma frequency and Fermi velocity", "method": {"name": "r²SCAN", "program": "The DFT code and BoltzTraP2 26.3.1", "known_error": "In our tests on 28 metals, its plasma frequencies missed the measured ones by 13% in the median and were mostly too high, most of all in the magnets Fe and FeSn, at 1.7 and 2.6 times the measured."}, "notes": ["BoltzTraP2 interpolated the bands from 160 irreducible k-points. The sums over the Fermi surface are at 300 K, without spin–orbit coupling. The plasma frequency is Drude's, unscreened. All electrons are taken to have one mean free path λ, which isn't calculated. Correlations that make electrons heavier are left out."], "values": {"plasma_frequency_eV": 3.45, "rms_fermi_velocity_1e5_m_per_s": 3.83, "resistivity_times_mean_free_path_1e-16_ohm_m2": 16.5, "lowest_plasma_frequency_eV": 1.32, "highest_plasma_frequency_eV": 4.12, "resistivity_times_mean_free_path_along_best_axis_1e-16_ohm_m2": 11.8, "resistivity_times_mean_free_path_along_worst_axis_1e-16_ohm_m2": 79.8}, "structure": {"cell": {"a": 3.431, "c": 12.078}, "sites": [["Sc", "2g", 0, 0, 0.3559], ["Zr", "2h", "1/3", "2/3", 0.1518], ["C", "2i", "2/3", "1/3", 0.2497], ["S", "1a", 0, 0, 0], ["S", "1d", "1/3", "2/3", 0.5]], "relaxed_in": "r²SCAN", "starting_structure": "a calculated one from the Open Quantum Materials Database"}, "ground_state": {"method": "r²SCAN", "program": "dft", "energy_above_hull_meV_per_atom": 44, "magnetic_order": "none"}, "notes_on_the_results": {"notes": ["The plasma frequency is 4.12 eV in the ab plane and 1.32 along c, with a root mean square of 3.45. On their own k-mesh, these sums have 0.48 states per eV and atom at the Fermi level.", "The resistivity times λ is 11.8 × 10⁻¹⁶ Ω m² in the ab plane and 79.8 along c, with a harmonic mean of 16.5."]}, "run_times": {"this_property": ["r²SCAN single point with band energies, 2 runs (8 atoms, 576 k-points): 24 s (bands at 160 k-points) and 27 s (bands at 72 k-points) on 4 vCPUs (Intel Xeon).", "r²SCAN single point with band energies (8 atoms, 576 k-points, bands at 320 k-points): 6 s on 16 vCPUs (AMD EPYC).", "BoltzTraP2, band interpolation and Boltzmann transport, 2 runs (8 atoms, 2 bands): 2 s (72 irreducible k-points) and 2 s (160 irreducible k-points) on 4 vCPUs (Intel Xeon).", "Together these used 5.3 vCPU-minutes."]}}